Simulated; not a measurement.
{"formula": "BaBAsO5", "space_group": "P3_121", "property": "electric field gradients and quadrupole couplings", "method": {"name": "r²SCAN", "program": "dft", "known_error": "In our tests on 74 crystals, 83 quadrupole couplings of various elements lay typically 10% from the measured ones, and within 25% four times in five, though small ones can be far off."}, "notes": ["The gradients are for atoms at rest. Vzz is the tensor's principal value of largest size. A coupling is the size of eQVzz/h, for the isotope's tabulated quadrupole moment Q (Stone, IAEA, INDC(NDS)-0833, 2021). A site's number counts its element's sites in the structure's order.", "The remaining notes are on the crystal's structure and ground state.", "The gap in r²SCAN is typically 20 to 30% too narrow, by our tests."], "caution": "Some of these results are doubtful; see the notes after them.", "values": {"sites": {"Ba": {"Vzz_1e21_V_per_m2": -11.6, "asymmetry": 0.29, "isotope": "137Ba", "quadrupole_coupling_size_MHz": 66.2, "highest_NQR_line_MHz": 33.5}, "B": {"Vzz_1e21_V_per_m2": -0.76, "asymmetry": 0.84, "isotope": "11B", "quadrupole_coupling_size_MHz": 0.747, "highest_NQR_line_MHz": 0.415}, "As": {"Vzz_1e21_V_per_m2": 12.4, "asymmetry": 0.97, "Vzz_axis": "at 87° to its shortest bond (to O)", "isotope": "75As", "quadrupole_coupling_size_MHz": 93.1, "highest_NQR_line_MHz": 53.3}, "O1": {"Vzz_1e21_V_per_m2": 10.7, "asymmetry": 0.39, "isotope": "17O", "quadrupole_coupling_size_MHz": 6.64, "highest_NQR_line_MHz": 1.94}, "O2": {"Vzz_1e21_V_per_m2": 12.1, "asymmetry": 0.63, "isotope": "17O", "quadrupole_coupling_size_MHz": 7.47, "highest_NQR_line_MHz": 2.1}, "O3": {"Vzz_1e21_V_per_m2": 13.4, "asymmetry": 0.16, "isotope": "17O", "quadrupole_coupling_size_MHz": 8.32, "highest_NQR_line_MHz": 2.48}}}, "structure": {"cell": {"a": 7.32, "c": 7.122}, "sites": [["Ba", "3a", 0.3905, 0, "1/3"], ["B", "3a", 0.9037, 0, "1/3"], ["As", "3b", 0.3951, 0, "5/6"], ["O", "3b", 0.9715, 0, "5/6"], ["O", "6c", 0.1438, 0.3225, 0.023], ["O", "6c", 0.1508, 0.5845, 0.3151]], "relaxed_in": "r²SCAN", "starting_structure": "a measured one from the Crystallography Open Database"}, "ground_state": {"method": "r²SCAN", "program": "dft", "energy_above_hull_meV_per_atom": 0, "magnetic_order": "none"}, "notes_on_the_results": {"notes": ["By Löwdin's projections, As's p orbital along the axis of Vzz holds 0.66 electrons, and the two across it 0.67 each on average. These counts move charge from anions to cations, so they compare only between sites with like neighbours, and to about 0.03 electron. So small an imbalance says little about the gradient.", "Where the asymmetry is near 1, Vzz's sign and axis say little.", "The remaining notes are on the crystal's structure and ground state.", "The crystal's relaxation began in space group P3_1 with 24 atoms in the primitive cell, and ended within 0.03 Å of the higher symmetry of space group P3_121."]}, "run_times": {"this_property": ["r²SCAN single point with electric field gradients (24 atoms, 150 k-points): 13 s on 16 vCPUs (AMD EPYC).", "r²SCAN single point (24 atoms, 150 k-points): 25 s on 16 vCPUs (AMD EPYC).", "Together these used 10 vCPU-minutes."]}}